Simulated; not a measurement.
{"step": "H2* + I* → HI* + H*", "covered_by": "I*, 7 in the cell, or 6.0 a nm²", "face": "Al₃Sc(111)", "about": "Part of a network of reactions for the thermal atomic layer deposition of Al3Sc on itself. The slab was cut from the crystal at rev-vdW-DF2's lattice (a = 4.094 Å), and is 7.3 Å thick, with its lowest 50% of atoms held and Al and Sc outermost. In rev-vdW-DF2 it had the lowest surface energy of 9 endings of 5 low-index faces that aren't polar, each in its smallest cell, at chemical potentials midway between those of the film's equilibria with its two neighbouring solids. In rev-vdW-DF2's tests of this slab with Cl, CO and an adatom, a finer k-mesh than the energies' moved an energy of adsorption by up to 0.03 eV (2.3%), a wider cell (where the site was the same) by 0.04 eV (2.8%), and more held layers by 0.11 eV (7.6%), where the percentages are of those energies' mean size.", "method": "Plane-wave PAW DFT in our DFT code. rev-vdW-DF2 made the structures and vibrations, from starts that learned potentials proposed, and r²SCAN+rVV10, optB88-vdW and RPBE are single points on those structures. optB88-vdW is close kin to rev-vdW-DF2, so their agreement shows little. RPBE has no dispersion, so it binds large fragments too weakly, to the slab and to each other. A star marks what is adsorbed. Energies are electronic, with no zero-point energy unless they say so. PET-MAD ran with D3 dispersion. The slab is Al48Sc16, with its lowest 32 atoms held, in a cell of 1.16 nm² by 25 Å, with a dipole correction. Its k-mesh is 2×2 shifted for structures and 3×3 shifted for energies, which are extrapolated from a Gaussian smearing of 0.2 eV. Each energy had a search for lower electronic states. rev-vdW-DF2's also tested for a magnet, and the other methods have spin only where it found one. In a bond or a structure the slab's atoms are marked (s) and the layer's (l), and z is from the slab's highest atom under the layer alone. Atoms count as bonded within 1.22 times the sum of their covalent radii plus 0.1 Å, and hollows of different stacking aren't told apart. Wavenumbers are with the slab held still, so by the reduced mass the stretch of a bond to one of its atoms is too low, by up to about half where that atom is much the lighter. The layer is held still too, so the stretch of a heavy atom's bond to one of its light atoms can be several times too low. The layer's copies are spectators, and whatever the equation names is added to them. Every structure has that same count, which stay whole on the slab but are arranged anew, and its energy is taken against the layer alone, as its own search arranged it, which needn't be the lowest way. What is added can squeeze the spectators into the rest of a small cell, which can cost more than on a wide face at this coverage. Only a metal atom that is added, bare or in a complex, may bond to spectators, and not if one of its ligands is their like. Any other bond to one counts as another species, and so as another step. Whether such a layer would form, or last at a process's temperature, isn't tested here. Each reactant and product is at its lowest found, in a cell of its own with the whole layer. But H2* was sought by landing the free molecule, so a lower form may lie behind a barrier. A path may pass through such a form, and the values still count from the given one.", "the_layer_alone_in_rev-vdW-DF2": {"copies_by_their_bonds": {"I to 2 Al and 1 Sc": 5, "I to 1 Al and 1 Sc": 1, "I to 1 Sc": 1}}, "search": "The learned potential PET-MAD began 18 scans and 40 guesses with the bonds half made, tried tops in 160 further arrangements of the spectators, and refined the lowest. DFT tried 2 of its lowest paths, and a lower one may exist. Moves between sites, of the spectators too, are taken to be faster than the step.", "known_errors": ["Against 15 barriers of small molecules on Ru, Rh, Ir and NiAl, derived from measurements (three are those of functionals that match molecular beams, one of them RPBE), the mean absolute error was 0.41 eV (46% of the mean size) in rev-vdW-DF2, 0.50 (55%) in r²SCAN+rVV10, 0.35 (39%) in optB88-vdW and 0.16 (18%) in RPBE. On average rev-vdW-DF2 put the 7 from the gas 0.56 eV (77%) too low, the 5 splittings on the surface 0.29 eV (31%) too low and the 3 recombinations 0.28 eV (22%) too high. In rev-vdW-DF2, 29 differences between them of over 0.2 eV (0.87 on average) were 58% off, and 86% had the right sign. So rev-vdW-DF2 missed our pass mark (0.2 eV and 25%, with differences under 50% off and 85% right in sign). RPBE met it. Trends between faces are barely tested. No measured case had a halogen, a precursor or a large ligand, or was on Mo or a silicide.", "That check is of clean faces. Among spectators only two values were checked, water's binding among O on Ru and CO's barrier to burning among O on Rh (with 0.44 of a layer, against the measured 0.5), and the mean absolute error was 0.18 eV (20% of the mean size) in rev-vdW-DF2, 0.33 (37%) in r²SCAN+rVV10, 0.18 (21%) in optB88-vdW and 0.27 (30%) in RPBE. These are too few for a pass.", "A lower arrangement may exist. A fragment that is no step's reactant has seldom had such a start.", "Of 161 random states and tops on covered faces, a search twice as long from another seed found one lower by over 0.1 eV for 29 (18%), by 1.12 eV at most, and only a higher one for 25. It found one for 1 of the 2 that had none.", "In 14 random cases with no spin in the narrower cells, VASP's r²SCAN+rVV10 gave the saddles' heights over their two ends within 0.008 eV of this program's on average (1.0% of their mean size), and 0.04 eV at worst."], "outcome": "The top is a saddle that was converged on DFT's forces, with a negative curvature along its mode. DFT relaxations from its two sides gave the structures before and after it. Those could stop at 0.05 eV/Å, so either may be a shelf and no true minimum.", "top_above_the_reactants_eV": {"covered": {"rev-vdW-DF2": 1.11, "r²SCAN+rVV10": 1.09, "optB88-vdW": 1.13, "RPBE": 1.19, "range": "0.10 eV, 9% of their mean size (0.04 eV without RPBE)"}, "clean": {"r²SCAN+rVV10": 1.62, "optB88-vdW": 1.6, "RPBE": 1.54}}, "top_above_the_products_eV": {"covered": {"rev-vdW-DF2": 0.44, "r²SCAN+rVV10": 0.43, "optB88-vdW": 0.54, "RPBE": 0.93, "range": "0.50 eV, 85% of their mean size (0.11 eV without RPBE)"}, "clean": {"r²SCAN+rVV10": 0.34, "optB88-vdW": 0.35, "RPBE": 0.37}}, "reaction_energy_eV": {"covered": {"rev-vdW-DF2": 0.67, "r²SCAN+rVV10": 0.66, "optB88-vdW": 0.59, "RPBE": 0.26, "range": "0.41 eV, 75% of their mean size (0.08 eV without RPBE)", "signs": "agree"}, "clean": {"rev-vdW-DF2": 1.25, "r²SCAN+rVV10": 1.27, "optB88-vdW": 1.25, "RPBE": 1.16}}, "rise_of_the_top_from_the_clean_face_eV": {"r²SCAN+rVV10": 0.48, "optB88-vdW": 0.57, "RPBE": 0.88, "signs": "agree"}, "rates": {"about": "By transition-state theory, at kT/h over the highest in free energy of the top and the two sides, with no tunnelling, diffusion or count of equivalent paths. Where two fragments meet, a constant is per site, and is to be multiplied by both coverages. The adsorbate's atoms vibrate harmonically on a rigid slab, with imaginary modes and those under 50 cm⁻¹ raised to that, which understates the entropy of what is loosely bound. They leave out the layer's own vibrations and the entropy of its arrangements.", "°C": [200, 300, 400], "forward": {"rev-vdW-DF2_zero_point_change_to_the_top_eV": 0.0, "rev-vdW-DF2_prefactor_over_the_top_at_300_°C_per_s": "1.1e+10", "log10_rate_constant_per_s": {"rev-vdW-DF2": [-1.6, 0.3, 1.6], "r²SCAN+rVV10": [-1.4, 0.5, 1.7], "optB88-vdW": [-1.7, 0.2, 1.5], "RPBE": [-2.5, -0.4, 1.0], "range": [1.1, 0.9, 0.7], "range_without_RPBE": [0.3, 0.3, 0.2]}}, "backward": {"rev-vdW-DF2_zero_point_change_to_the_top_eV": -0.03, "rev-vdW-DF2_prefactor_over_the_top_at_300_°C_per_s": "1.1e+12", "log10_rate_constant_per_s": {"rev-vdW-DF2": [7.7, 8.4, 9.0], "r²SCAN+rVV10": [7.7, 8.5, 9.0], "optB88-vdW": [6.6, 7.5, 8.2], "RPBE": [2.4, 4.1, 5.3], "range": [5.3, 4.4, 3.7], "range_without_RPBE": [1.1, 1.0, 0.8]}}}, "in_rev-vdW-DF2": {"apart": {"H2*": "it lies clear of the slab", "I*": "I to 2 Al and 1 Sc", "H*": "H to 2 Al and 1 Sc", "HI*": "it lies clear of the slab"}, "along_the_path": {"before": {"eV_against_the_top_on_the_structures_mesh": -0.32, "parting_H1–H2_Å": 0.81, "forming_H1–I3_Å": 2.37, "bonded": "H to 1 Sc (×2); I to 1 Al and 1 Sc"}, "top": {"eV_against_the_top_on_the_structures_mesh": 0.0, "parting_H1–H2_Å": 0.99, "forming_H1–I3_Å": 1.93, "bonded": "H to 1 Al and 1 Sc"}, "after": {"eV_against_the_top_on_the_structures_mesh": -0.34, "parting_H1–H2_Å": 3.09, "forming_H1–I3_Å": 1.66, "bonded": "H to 2 Al and 1 Sc"}}, "at_the_top": {"bonds_to_the_slab_Å": {"H2–Al(s)": [1.97], "H2–Sc(s)": [2.04]}, "own_bonds_Å": {"H1–H2": 0.99, "H1–I3": 1.93}, "bader_charge_e": -0.72, "bader_charges_e": {"H1": 0.09, "H2": -0.49, "I3": -0.33}, "work_function_eV": {"the_layer_alone": 4.71, "with_it": 4.8}, "wavenumbers_cm-1": "60i 43 50 219 587 684 989 1179 1258", "to_the_nearest_spectators_Å": ["H2–I(l) 3.47", "I3–I(l) 3.89", "I3–I(l) 3.90"], "structure_Å": "H1 0.00 0.00 1.95; H2 0.59 -0.22 1.20; I3 -1.07 0.73 3.38; Sc(s) -0.48 -1.35 -0.13; Al(s) 0.87 1.16 -0.18; I(l) 3.48 -1.79 2.29; I(l) -4.52 -0.65 2.21; I(l) -1.70 4.40 2.20"}}, "notes": ["H2* is bound differently on the clean face (H to 1 Sc (×2)), so the two faces' values are of unlike states.", "HI* is bound differently on the clean face (I to 1 Sc), so the two faces' values are of unlike states."], "run_times": ["a search for a fragment's layers with the learned potential PET-MAD (76 atoms): 1,589 s on 16 vCPUs (AMD EPYC).", "anneals by molecular dynamics, and relaxations with a learned potential, and not DFT (71 atoms): 142 s on one shared H100.", "relaxations with a learned potential, and not DFT (71 atoms): 1 s on one shared H100.", "rev-vdW-DF2 relaxation of a slab in our DFT code, 4 runs (71 atoms): 68 to 85 s each on 16 vCPUs (AMD EPYC).", "rev-vdW-DF2 single point on a slab in our DFT code, with a search for lower electronic states, 4 runs (71 to 74 atoms): 17 to 226 s each on 16 vCPUs (AMD EPYC).", "a search for a fragment's poses with the learned potential PET-MAD (66 atoms): 168 s on 16 vCPUs (AMD EPYC).", "a search for a step's saddles with the learned potential PET-MAD, 2 runs (67 to 74 atoms): 2,191 to 2,951 s each on 16 vCPUs (AMD EPYC).", "a search for a fragment's poses among spectators with the learned potential PET-MAD (73 atoms): 346 s on 16 vCPUs (Intel Xeon).", "rev-vdW-DF2 search for a saddle and its ends in our DFT code, with the learned potential PET-MAD choosing the steps (74 atoms): 362 s on 16 vCPUs (AMD EPYC).", "r²SCAN+rVV10 single point on a slab in our DFT code, with a search for lower electronic states, 2 runs (71 to 74 atoms): 69 to 113 s each on 16 vCPUs (AMD EPYC, Intel Xeon).", "optB88-vdW single point on a slab in our DFT code, with a search for lower electronic states, 2 runs (71 to 74 atoms): 27 to 56 s each on 16 vCPUs (AMD EPYC).", "RPBE single point on a slab in our DFT code, with a search for lower electronic states, 2 runs (71 to 74 atoms): 20 to 45 s each on 16 vCPUs (AMD EPYC).", "rev-vdW-DF2 force constants of an adsorbate by finite differences in our DFT code (74 atoms): 460 s on 16 vCPUs (Intel Xeon)."]}